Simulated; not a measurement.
{"formula": "Sr3Ga3Al", "space_group": "C2/m", "property": "electric field gradients and quadrupole couplings", "method": {"name": "r²SCAN", "program": "dft", "known_error": "In our tests on 74 crystals, 83 quadrupole couplings of various elements lay typically 10% from the measured ones, and within 25% four times in five, though small ones can be far off."}, "notes": ["The gradients are for atoms at rest. Vzz is the tensor's principal value of largest size. A coupling is the size of eQVzz/h, for the isotope's tabulated quadrupole moment Q (Stone, IAEA, INDC(NDS)-0833, 2021). A site's number counts its element's sites in the structure's order."], "caution": "Some of these results are doubtful; see the notes after them.", "values": {"sites": {"Sr1": {"Vzz_1e21_V_per_m2": 3.87, "asymmetry": 0.07, "isotope": "87Sr", "quadrupole_coupling_size_MHz": 28.6, "highest_NQR_line_MHz": 4.76}, "Sr2": {"Vzz_1e21_V_per_m2": 1.09, "asymmetry": 0.98, "isotope": "87Sr", "quadrupole_coupling_size_MHz": 8.01, "highest_NQR_line_MHz": 1.22}, "Sr3": {"Vzz_1e21_V_per_m2": 0.48, "asymmetry": 0.8, "isotope": "87Sr", "quadrupole_coupling_size_MHz": 3.53, "highest_NQR_line_MHz": 0.556}, "Ga1": {"Vzz_1e21_V_per_m2": 3.26, "asymmetry": 0.52, "isotope": "69Ga", "quadrupole_coupling_size_MHz": 13.5, "highest_NQR_line_MHz": 7.04}, "Ga2": {"Vzz_1e21_V_per_m2": 3.6, "asymmetry": 0.8, "isotope": "69Ga", "quadrupole_coupling_size_MHz": 14.9, "highest_NQR_line_MHz": 8.18}, "Ga3": {"Vzz_1e21_V_per_m2": 1.14, "asymmetry": 0.46, "isotope": "69Ga", "quadrupole_coupling_size_MHz": 4.72, "highest_NQR_line_MHz": 2.44}, "Al": {"Vzz_1e21_V_per_m2": -0.43, "asymmetry": 0.63, "Vzz_axis": "at 19° to its shortest bond (to Ga)", "isotope": "27Al", "quadrupole_coupling_size_MHz": 1.51, "highest_NQR_line_MHz": 0.426}}}, "structure": {"cell": {"a": 11.397, "b": 4.762, "c": 15.466, "beta": 111.15}, "sites": [["Sr", "4i", 0.0333, 0, 0.3838], ["Sr", "4i", 0.1058, 0, 0.9215], ["Sr", "4i", 0.2501, 0, 0.2306], ["Ga", "4i", 0.3651, 0, 0.4647], ["Ga", "4i", 0.405, 0, 0.9234], ["Ga", "4i", 0.4471, 0, 0.7683], ["Al", "4i", 0.2598, 0, 0.6016]], "relaxed_in": "r²SCAN", "starting_structure": "a calculated one from the Alexandria database"}, "ground_state": {"method": "r²SCAN", "program": "dft", "energy_above_hull_meV_per_atom": 27, "magnetic_order": "none"}, "notes_on_the_results": {"notes": ["By Löwdin's projections, Al's p orbital along the axis of Vzz holds 0.71 electrons, and the two across it 0.70 each on average. These counts move charge from anions to cations, so they compare only between sites with like neighbours, and to about 0.03 electron. In our tests an imbalance of under 0.2 electron followed the gradient poorly.", "At Sr1, Sr2, Sr3, Ga1, Ga2 and Ga3, a coarser mesh of k-points may change the gradient by up to a quarter, or by 0.04 × 10²¹ V/m² where it is small.", "Where the asymmetry is near 1, Vzz's sign and axis say little."]}, "run_times": {"this_property": ["r²SCAN single point with electric field gradients, 2 runs (14 atoms): 16 s (288 k-points) and 25 s (540 k-points) on 16 vCPUs (AMD EPYC).", "r²SCAN single point (14 atoms, 288 k-points): 33 s on 16 vCPUs (AMD EPYC).", "Together these used 20 vCPU-minutes."]}}